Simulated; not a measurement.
{"formula": "La3Pt2Ga3", "space_group": "Cmcm", "property": "optical response and colour of a metal", "method": {"name": "r²SCAN", "program": "dft", "known_error": "In our tests on 21 metals, its reflectance near 633 nm missed the measured one by 4 percentage points in the median, but by 19 to 28 in copper, TiN and AuAl₂, and in an earlier test by 38 in VN."}, "notes": ["The spectrum is that of independent particles, without local fields or spin–orbit coupling. The free electrons' damping isn't calculated, but taken as 0.1 eV. The transitions between bands are smeared by 0.1 eV, and their lifetimes, which would smooth peaks and dips, are left out.", "A reflectance is a flat surface's at normal incidence, and the colour is that of its mirror reflection in daylight. They and ε are means over polarisations. The film is free-standing and has that mean ε, and the sunlight is AM1.5G. The sphere is far smaller than the wavelength, and a value for a range is a mean over photon energy.", "r²SCAN misplaces the f levels of La, so the transitions from or to them are unreliable.", "The lowest plasmon is taken as the first energy at which ε₁ rises through zero with an ε₂ under 2, or under 5 if that zero is sharp. The strongest peak of energy loss can lie far higher. Over 8 eV ε₁ often grazes zero, so the plasmon can be many eV wide, and another zero could have counted. Its energy hasn't been tested against measurement."], "caution": "The crystal's structure or ground state is in some doubt; see the notes after the results.", "values": {"unscreened_plasma_energy_of_free_electrons_eV": 3.07, "least_unscreened_plasma_energy_over_polarisations_eV": 2.37, "polarisation_of_plasmon_and_onset": "along a", "lowest_plasmon_eV": 12.75, "interband_onset_eV": null, "reflectance_percent": {"450 nm": 40, "550 nm": 49, "633 nm": 61, "650 nm": 62}, "permittivity_at_633_nm": {"ε1": -7.4, "ε2": 13}, "interband_ε2": {"0.5 eV": 71, "0.75 eV": 50, "1 eV": 38, "1.25 eV": 27, "1.5 eV": 21, "2 eV": 12, "3 eV": 8.1, "5 eV": 7.9}, "plasmonic_quality_−ε1/ε2_at_633_nm": 0.58, "colour_CIELAB": {"L*": 76, "a*": 5, "b*": 12, "C*": 13}, "sunlight_absorbed_by_an_opaque_piece_percent": 42, "daylight_through_a_10_nm_film_percent": 40, "width_of_hyperbolic_range_eV": 0.0, "absorption_of_a_small_sphere_in_water_um2_per_um3": {"400 to 700 nm": 24, "700 to 1350 nm": 5.7}, "mean_interband_ε2_from_800_to_2500_nm": 39}, "structure": {"cell": {"a": 4.317, "b": 11.356, "c": 15.96}, "sites": [["La", "4c", 0, 0.087, 0.25], ["La", "8f", 0, 0.3561, 0.093], ["Pt", "8f", 0, 0.3445, 0.6195], ["Ga", "4c", 0, 0.7995, 0.25], ["Ga", "8f", 0, 0.0761, 0.0536]], "relaxed_in": "r²SCAN", "starting_structure": "a calculated one from the Alexandria database"}, "ground_state": {"method": "r²SCAN", "program": "dft", "energy_above_hull_meV_per_atom": 52, "magnetic_order": "none"}, "notes_on_the_results": {"notes": ["The free electrons' plasma energy is 3.07 eV (4.1 along a, 2.4 along b and 2.4 along c). The plasmon is given for light polarised along a, where the crystal conducts best. That polarisation's ε₁ first rises through zero at 3.65 eV, but with an ε₂ of 7.3 that is too damped to count as a plasmon. The lowest zero that is sharp, or has little loss, is the plasmon at 12.75 eV.", "For light polarised along a, the ε₂ of the transitions between bands is already over 1 at 0.3 eV, the lowest energy that is looked at, so no onset is given. A clear window, in which it stays under 1 just above the plasmon, is looked for only where the plasmon lies under 5 eV.", "At 633 nm, depending on the polarisation, it reflects 64% along a, 57% along b and 61% along c, a contrast of 7 points.", "The absorption of a small sphere of it in water has no strong, clear peak between 0.5 and 5 eV, but rises to 65 μm² per μm³ by 5 eV. The sphere's plasmon needs ε₁ near −3.5 and a small ε₂.", "From 2.49 eV to 3.65 eV, ε₁ is negative for one polarisation and positive for another, and that is the widest of several such stretches. But to count as hyperbolic it has to be larger in size than ε₂ in both, and no such range is 0.05 eV wide. Within that stretch it comes nearest at 2.98 eV, where ε is −2.1 + 8.0i along a, 2.0 + 7.4i along b and 2.0 + 9.0i along c.", "The remaining notes are on the crystal's structure and ground state.", "The crystal's relaxation moved far from the starting structure."]}, "run_times": {"this_property": ["r²SCAN single point with independent-particle optics (16 atoms, 160 k-points, 40-point k-mesh for the optics, 311 bands, k·p interpolation between the k-points): 77 s on 16 vCPUs (Intel Xeon)."]}}